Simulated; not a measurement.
{"reaction": "ZrMe4 + NH3 → ZrMe3(NH2) + CH4", "what": "Exchange of Me in tetramethylzirconium with NH3, in the gas", "ligands": {"Me": "methyl", "NH2": "amido"}, "about": "Each species is calculated as one uncharged molecule in vacuum, in its lowest form found, whatever its form in a real solid, liquid or vapour. Molecules are chosen to fill series, and some have never been made.", "series": ["Exchange of Me in MMe4 with NH3, in the gas", "Exchange of X in ZrX4 with NH3, in the gas", "Exchange of Me in ZrMe4 with a co-reactant, in the gas"], "method": {"program": "The DFT code, in Gaussian basis sets, with all electrons and scalar relativity (X2C).", "structures": "Shapes, conformers and spins were searched with the learned potential OrbMol-v2. The lowest few of each spin were then relaxed in PBE0-D3(BJ), which also gave the harmonic vibrations. That used x2c-TZVPPall on C and H, and the energies' basis on other atoms.", "energies": "Single points on those structures, each with a search for lower electronic states, in x2c-TZVPPall (quadruple zeta from K on) with added diffuse functions, and with no counterpoise correction. Open shells are unrestricted, and so is a singlet where that lowers it. Each species has the spin that is lowest in ωB97M-V, which is the main method. ωB97M(2) is a double hybrid.", "CCSD(T)": "On restricted Hartree–Fock orbitals, in x2c-TZVPPall, plus MP2's change on going to x2c-QZVPPall with added diffuse functions. Hf to Hg instead have cc-pwCVTZ-PP and cc-pwCVQZ-PP, with core potentials. The valence is correlated, with any shells just under it, and the rest is frozen. It isn't extrapolated to a complete basis.", "thermal_terms": "An ideal gas at 1 bar, of rigid rotors with PBE0-D3(BJ)'s unscaled harmonic vibrations. The entropy of modes under about 100 cm⁻¹ is damped by Grimme's formula. Only one conformer counts, so entropies and free energies of floppy molecules are rough. All the methods share these terms, and the spin–orbit shift.", "charges_and_bond_orders": "Intrinsic charges and spin populations come from the DFT code's own form of intrinsic atomic orbitals, and bond orders are Wiberg–Mayer indices in similar orbitals.", "spin_orbit_coupling": "Its shift is that of self-consistent two-component PBE0, in a triple-zeta basis with spin–orbit core potentials on heavy atoms. A light degenerate radical has its first-order lowering instead, and a free F, Cl or Br atom has its hydride's shift plus that lowering (an atom's from the DFT code's built-in PBE atom)."}, "check_against_measurements": "This reaction counts as unchecked, as the check had too few cases like it. On 30 measured exchange enthalpies (nearly all the mean, per ligand, of replacing all of a centre's halides, methyls or hydrides with HF or water), ωB97M-V is off by a mean of 5 kJ/mol (11%), and passes the marks that were set beforehand.", "check_of_the_search": "Of 139 random reactions that were searched again, with 2.5 times the effort and other random starts, 0 of 263 species and 2 of 32 saddles came out over 4 kJ/mol lower. The largest fall in a barrier was 41 kJ/mol (13%). The reaction enthalpies moved by a mean of 0.1 kJ/mol (0.04%). That leaves out 1 whose repeat hadn't ended.", "products_less_reactants": {"enthalpy_at_298_K_kJ_per_mol": {"ωB97M-V": -114.6, "PBE0-D3(BJ)": -110.3, "r²SCAN-D4": -113.7, "ωB97M(2)": -118.1, "CCSD(T)": -116.8}, "agreement": "The 5 values agree on its sign. They span 8 kJ/mol, or 7% of ωB97M-V's.", "its_parts_kJ_per_mol": {"ωB97M-V electronic energy": -115.7, "spin–orbit shift": 0.0, "PBE0-D3(BJ) zero-point energy": 1.7, "heating to 298 K": -0.7}, "PBE0-D3(BJ)_entropy_at_298_K_J_per_mol_K": 9, "ωB97M-V_Gibbs_energy_at_1_bar_kJ_per_mol": {"298 K": -117, "500 K": -119, "700 K": -121}, "D3(BJ)_dispersion's_part_of_PBE0's_value_kJ_per_mol": 1.2}, "barrier": {"path": "One step, in the reactant's spin, in which one molecule of the co-reactant binds to the centre, and passes a hydrogen to the leaving ligand's donor atom. No other mechanism was searched, and one may be faster. Any complex of the two reactants isn't calculated here. Where a Lewis acid meets a base such as NH3 or H2O, the barrier from their complex can be higher by 100 kJ/mol or more.", "search": "It's the lowest found in 16 tries with the learned potential OrbMol-v2, refined in PBE0-D3(BJ). Only the potential's own saddle, which lies close by, was followed downhill to both sides.", "check_against_measurements": "This kind of step is unchecked, as the check had no such case. A check on 9 measured activation energies (of β-hydride elimination from alkyls of B, Al and Ga, and of the decay of SiH4, Si2H6 and GeH4) missed its marks, as only 5 gave a saddle in PBE0. With ωB97M-V added for such saddles, 9 of the same cases give one, and ωB97M-V is off by a mean of 10 kJ/mol (6.3%), and most on Si2H6, whose saddle lies under its products. Its changes between like molecules are 83% off, and too few are clear for a verdict.", "from_the_separate_reactants_to_the_saddle_without_tunnelling": {"enthalpy_at_298_K_kJ_per_mol": {"ωB97M-V": 31.3, "PBE0-D3(BJ)": 23.2, "r²SCAN-D4": 19.6, "ωB97M(2)": 30.9, "CCSD(T)": 29.7}, "agreement": "The 5 values agree on its sign. They span 12 kJ/mol, or 37% of ωB97M-V's.", "its_parts_kJ_per_mol": {"ωB97M-V electronic energy": 37.8, "spin–orbit shift": 0.1, "PBE0-D3(BJ) zero-point energy": -0.8, "heating to 298 K": -5.8}, "PBE0-D3(BJ)_entropy_at_298_K_J_per_mol_K": -140, "ωB97M-V_Gibbs_energy_at_1_bar_kJ_per_mol": {"298 K": 73, "500 K": 100, "700 K": 127}, "D3(BJ)_dispersion's_part_of_PBE0's_value_kJ_per_mol": -11.4}, "saddle_in_PBE0-D3(BJ)": {"imaginary_wavenumber_cm⁻¹": 1347, "breaking": [{"bond": "N–H", "length_Å": 1.306, "order": 0.42}, {"bond": "Zr–C", "length_Å": 2.494, "order": 0.38}], "forming": [{"bond": "C–H", "length_Å": 1.423, "order": 0.4}, {"bond": "Zr–N", "length_Å": 2.218, "order": 0.56}], "moving_hydrogen's_intrinsic_charge_e": 0.26, "centre's_intrinsic_charge_e": 1.53, "atoms_Å": "Zr 0.000 0.000 0.000; C 0.637 -1.480 1.525; H 1.074 -2.367 1.051; H 1.398 -1.052 2.189; H -0.194 -1.820 2.155; C 0.912 -0.538 -1.965; H 2.000 -0.583 -1.832; H 0.709 0.175 -2.770; H 0.575 -1.525 -2.303; C -2.066 -0.731 -1.191; H -3.155 -0.724 -1.078; H -1.843 -0.533 -2.240; H -1.755 -1.762 -0.971; C 1.290 1.812 0.080; H 1.004 2.581 -0.646; H 1.231 2.261 1.079; H 2.338 1.554 -0.113; N -1.725 1.249 0.621; H -2.047 0.370 -0.290; H -2.237 1.098 1.480; H -1.825 2.214 0.341"}}, "rates": {"method": "Transition-state theory for this one path, with no tunnelling or recrossing, for a free precursor molecule in 100 Pa of the co-reactant. It's capped where the step or its reverse would outrun the collisions of hard spheres 5 Å across. Where the two bind by over about 90 kJ/mol, most of the precursor can be held as their complex, and reacts more slowly than this. It's the forward rate alone, in the high-pressure limit, so a small molecule at a reactor's pressure can be far slower, and a surface far faster. The rates aren't checked against measurements, and an error of 10 kJ/mol changes one 8-fold at 300 °C. The methods share their entropies, whose error can be tenfold too, and isn't in the spread.", "200 °C": {"log10_of_the_rate_per_s": {"ωB97M-V": -0.7, "PBE0-D3(BJ)": 0.2, "r²SCAN-D4": 0.6, "ωB97M(2)": -0.7, "CCSD(T)": -0.5}, "spread_across_methods_in_powers_of_ten": 1.3, "in_ωB97M-V": {"set_by": "the saddle", "ΔH_kJ_per_mol": 32, "log10_of_the_prefactor_of_exp(−ΔH/RT)_per_s": 2.8}}, "300 °C": {"log10_of_the_rate_per_s": {"ωB97M-V": 0.0, "PBE0-D3(BJ)": 0.8, "r²SCAN-D4": 1.1, "ωB97M(2)": 0.1, "CCSD(T)": 0.2}, "spread_across_methods_in_powers_of_ten": 1.1, "in_ωB97M-V": {"set_by": "the saddle", "ΔH_kJ_per_mol": 33, "log10_of_the_prefactor_of_exp(−ΔH/RT)_per_s": 3.0}}, "400 °C": {"log10_of_the_rate_per_s": {"ωB97M-V": 0.6, "PBE0-D3(BJ)": 1.2, "r²SCAN-D4": 1.5, "ωB97M(2)": 0.6, "CCSD(T)": 0.7}, "spread_across_methods_in_powers_of_ten": 0.9, "in_ωB97M-V": {"set_by": "the saddle", "ΔH_kJ_per_mol": 33, "log10_of_the_prefactor_of_exp(−ΔH/RT)_per_s": 3.2}}}, "species": [{"species": "ZrMe4", "name": "tetramethylzirconium", "formula": "C4H12Zr", "spin": "singlet", "starts_relaxed": {"by the learned potential": 16, "by DFT, until clearly higher": 1}, "in_PBE0-D3(BJ)": {"bonds_to_the_centre": [{"ligand": "Me", "count": 4, "distances_Å": {"Zr–C": 2.215}, "bond_order": 0.9, "relaxed_force_constant_N_per_m": 182, "ligand's_intrinsic_charge_e": -0.38}], "angles_degrees": {"C–Zr–C": [109, 110]}, "centre's_charge_e": {"intrinsic": 1.52, "Bader": 2.23}, "dipole_moment_D": 0.0, "highest_filled_level_eV": -7.39, "orbital_gap_eV": 6.67, "zero_point_energy_kJ_per_mol": 353.5, "entropy_at_298_K_J_per_mol_K": 427, "strongest_harmonic_infrared_bands_[cm⁻¹,km/mol]": [[437, 32], [543, 327], [1153, 90], [1418, 30], [3094, 78]], "atoms_Å": "Zr 0.000 0.000 0.000; C -0.042 -1.088 1.929; H -1.031 -1.522 2.122; H 0.687 -1.906 1.937; H 0.197 -0.423 2.767; C 1.461 -0.966 -1.355; H 2.272 -0.277 -1.620; H 0.986 -1.292 -2.288; H 1.915 -1.848 -0.888; C -2.013 -0.048 -0.923; H -2.736 -0.559 -0.276; H -2.389 0.966 -1.104; H -1.999 -0.573 -1.885; C 0.600 2.103 0.349; H -0.186 2.799 0.034; H 0.802 2.290 1.411; H 1.509 2.354 -0.210"}}, {"species": "NH3", "name": "ammonia", "formula": "H3N", "smiles": "N", "spin": "singlet"}, {"species": "ZrMe3(NH2)", "name": "amidotrimethylzirconium", "formula": "C3H11NZr", "spin": "singlet", "starts_relaxed": {"by the learned potential": 24, "by DFT, until clearly higher": 1}, "in_PBE0-D3(BJ)": {"bonds_to_the_centre": [{"ligand": "Me", "count": 3, "distances_Å": {"Zr–C": 2.222}, "bond_order": 0.88, "relaxed_force_constant_N_per_m": 179, "ligand's_intrinsic_charge_e": -0.4}, {"ligand": "NH2", "count": 1, "distances_Å": {"Zr–N": 2.024}, "bond_order": 1.1, "relaxed_force_constant_N_per_m": 307, "ligand's_intrinsic_charge_e": -0.33}], "angles_degrees": {"C–Zr–C": [107, 112], "C–Zr–N": [107, 111, 112]}, "centre's_charge_e": {"intrinsic": 1.52, "Bader": 2.3}, "dipole_moment_D": 1.25, "highest_filled_level_eV": -7.09, "orbital_gap_eV": 6.32, "zero_point_energy_kJ_per_mol": 328.3, "entropy_at_298_K_J_per_mol_K": 443, "strongest_harmonic_infrared_bands_[cm⁻¹,km/mol]": [[431, 87], [536, 252], [646, 157], [1155, 55], [1532, 45]], "atoms_Å": "Zr 0.000 0.000 0.000; C 0.268 1.527 -1.591; H 1.163 1.358 -2.200; H 0.343 2.535 -1.167; H -0.596 1.518 -2.268; C -0.241 0.917 2.009; H -1.267 0.763 2.369; H 0.436 0.493 2.758; H -0.063 1.999 1.978; C -1.896 -1.080 -0.444; H -2.117 -1.851 0.301; H -1.876 -1.571 -1.424; H -2.736 -0.373 -0.447; N 1.492 -1.367 -0.017; H 1.812 -1.903 0.779; H 2.058 -1.622 -0.816"}}, {"species": "CH4", "name": "methane", "formula": "CH4", "smiles": "C", "spin": "singlet"}], "run_times": ["search over shapes, conformers and spins, with the learned potential OrbMol-v2, 4 runs (4 to 17 atoms): 11 to 72 s each on 4 vCPUs (AMD EPYC).", "PBE0-D3(BJ) relaxations and vibrations, in the DFT code, 2 runs (16 to 17 atoms): 177 to 217 s each on 8 vCPUs (AMD EPYC).", "single points in four functionals, with PBE0's charges and bond orders, in the DFT code, 3 runs (16 to 21 atoms): 110 to 138 s each on 8 vCPUs (AMD EPYC).", "PBE0-D3(BJ) relaxations and vibrations, in the DFT code, 2 runs (4 to 5 atoms): 7 s each on 4 vCPUs (AMD EPYC).", "single points in four functionals, with PBE0's charges and bond orders, in the DFT code, 2 runs (4 to 5 atoms): 14 to 15 s each on 4 vCPUs (AMD EPYC).", "PBE0 single points without and with spin–orbit coupling, in the DFT code, 4 runs (4 to 17 atoms): 3 to 15 s each on 4 vCPUs (AMD EPYC).", "CCSD(T) in a triple-zeta basis, and MP2 in a quadruple-zeta one, in the DFT code, 3 runs (16 to 21 atoms): 126 to 439 s each on 16 vCPUs (AMD EPYC).", "CCSD(T) in a triple-zeta basis, and MP2 in a quadruple-zeta one, in the DFT code, 2 runs (4 to 5 atoms): 3 to 5 s each on 4 vCPUs (AMD EPYC).", "search for the saddle point, with the learned potential OrbMol-v2 (21 atoms): 525 s on 4 vCPUs (AMD EPYC).", "PBE0-D3(BJ) saddle search and vibrations, in the DFT code (21 atoms): 146 s on 8 vCPUs (AMD EPYC).", "PBE0 single points without and with spin–orbit coupling, in the DFT code (21 atoms): 15 s on 8 vCPUs (AMD EPYC)."]}